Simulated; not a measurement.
{"formula": "SrMgSbBr", "space_group": "R-3m", "property": "Bader charges", "method": {"name": "r²SCAN+rVV10, with Bader's analysis of the density", "program": "our DFT code", "known_error": "In our tests on over 100 crystals, our DFT code's and VASP's mean charges of an element differed by 0.01 e in the median, and by about 0.3 e at most, in perchlorates, where our DFT code's match a calculation with all the electrons."}, "notes": ["A Bader charge is not an oxidation state: in a salt it's usually smaller, and in an alloy it also counts how the atoms share the space.", "Our own script averages the atoms' charges, and gives any maximum of the density on a bond between two like atoms of a non-metal or metalloid to those atoms.", "The values leave out spin–orbit coupling.", "The remaining notes are on the crystal's structure and ground state.", "The gap in r²SCAN+rVV10 is typically 20 to 30% too narrow, by our tests.", "With spin–orbit coupling a gap in r²SCAN+rVV10 is usually too narrow, so it needn't be nearer the real one than the gap without."], "values": {"mean_charges_e": {"Sr": 1.52, "Mg": 1.56, "Sb": -2.26, "Br": -0.82}, "mean_basin_volumes_Å3": {"Sr": 20.3, "Mg": 7.7, "Sb": 56.7, "Br": 41.2}}, "structure": {"cell": {"a": 4.716, "c": 39.53}, "sites": [["Sr", "6c", 0, 0, 0.0995], ["Mg", "6c", 0, 0, 0.3081], ["Sb", "6c", 0, 0, 0.3813], ["Br", "6c", 0, 0, 0.1987]], "relaxed_in": "r²SCAN+rVV10", "starting_structure": "a calculated one from the Alexandria database"}, "ground_state": {"method": "r²SCAN+rVV10", "program": "our DFT code", "energy_above_hull_meV_per_atom": 23, "magnetic_order": "none"}, "run_times": {"this_property": ["Our DFT code, r²SCAN+rVV10 single point with Bader charges (8 atoms, 169 k-points): 34 s on 4 vCPUs (Intel Xeon)."]}}